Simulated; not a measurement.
{"formula": "NaMn2Cl5", "space_group": "Cmcm", "property": "Bader charges", "method": {"name": "r²SCAN+U+rVV10 (U = 1.7 eV on Mn), with Bader's analysis of the density", "program": "our DFT code", "known_error": "In our tests on over 100 crystals, our DFT code's and VASP's mean charges of an element differed by 0.01 e in the median, and by about 0.3 e at most, in perchlorates, where our DFT code's match a calculation with all the electrons."}, "notes": ["A Bader charge is not an oxidation state: in a salt it's usually smaller, and in an alloy it also counts how the atoms share the space.", "Our own script averages the atoms' charges, and gives any maximum of the density on a bond between two like atoms of a non-metal or metalloid to those atoms.", "The remaining notes are on the crystal's structure and ground state.", "In our tests on five chlorides and bromides, the gap in r²SCAN with a U was up to 1.5 eV too narrow.", "r²SCAN+U+rVV10 can choose the wrong magnetic order, or give one to a crystal that really has none."], "structure": {"cell": {"a": 4.178, "b": 13.818, "c": 15.651}, "sites": [["Na", "4c", 0, 0.0723, 0.25], ["Mn", "8f", 0, 0.2152, 0.6033], ["Cl", "4c", 0, 0.7054, 0.25], ["Cl", "8f", 0, 0.0521, 0.6229], ["Cl", "8f", 0, 0.1966, 0.0706]], "relaxed_in": "r²SCAN+U+rVV10 (U = 1.7 eV on Mn)", "starting_structure": "a calculated one from the Alexandria database"}, "values": {"mean_charges_e": {"Na": 0.89, "Mn": 1.43, "Cl": -0.75}, "mean_basin_volumes_Å3": {"Na": 10.1, "Mn": 13.3, "Cl": 34.2}}, "ground_state": {"method": "r²SCAN+U+rVV10", "program": "our DFT code", "energy_above_hull_meV_per_atom": 143, "magnetic_order": "antiferromagnetic"}, "notes_on_the_results": {"notes": ["The basins leave out 8% of the cell, where the density is under 0.001 electrons per bohr³."]}, "run_times": {"this_property": ["Our DFT code, r²SCAN+U+rVV10 single point with Bader charges (32 atoms, 48 k-points, spin-polarised): 80 s on 16 vCPUs (Intel Xeon)."]}}